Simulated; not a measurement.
{"material": "amorphous Ta₈₃Al₁₇ oxide", "nominal_atomic_percent": {"Al": 5.11, "O": 69.97, "Ta": 24.92}, "how_its_cells_were_made": "The learned potential PET-MAD-S 1.6 cooled 6 melts of about 100 atoms (starting temperature 4300 to 4400 K) at 94 to 97 K/ps, with its pressure corrected to DFT's, to 45% of their starting temperature, and then to 300 K in a few ps. VASP, in r²SCAN+rVV10 without spin, then relaxed each glass's atoms and volume at 0 K. Springs kept the hot anions from pairing. So fast a quench leaves more disorder than a real glass has, and the composition may really crystallise or unmix.", "cell": "Number 5 of 6. One cell's values scatter about the glass's.", "atoms_in_the_cell": {"Al": 5, "O": 70, "Ta": 25}, "structure": {"method": "A learned potential's quench, last relaxed in r²SCAN+rVV10 by our DFT code.", "cubic_cell_side_angstrom": 11.126, "positions_angstrom": {"Al": [[2.81, 4.42, 3.77], [4.1, 1.62, 4.79], [10.81, 2.08, 7.11], [1.93, 10.71, 10.27], [3.87, 7.55, 3.56]], "O": [[9.62, 1.06, 3.77], [7.56, 10.54, 4.18], [8.08, 7.54, 4.34], [4.33, 6.26, 0.8], [5.59, 7.36, 3.05], [6.22, 4.05, 0.85], [5.76, 1.37, 4.35], [2.76, 11.12, 1.13], [5.92, 4.87, 3.41], [9.96, 3.17, 2.43], [0.41, 11.1, 2.73], [6.74, 0.29, 10.96], [3.43, 7.19, 7.79], [0.72, 7.04, 4.99], [8.3, 4.29, 8.29], [8.17, 3.43, 4.14], [1.71, 1.39, 10.43], [2.6, 4.98, 5.66], [9.32, 10.98, 1.29], [5.06, 9.42, 7.76], [7.94, 1.6, 6.06], [1.31, 5.71, 7.85], [6.12, 3.39, 7.05], [7.88, 5.99, 2.22], [5.82, 8.67, 5.38], [11.1, 0.55, 6.21], [2.44, 3.73, 10.79], [1.16, 6.35, 1.14], [3.99, 3.37, 4.64], [7.4, 2.61, 9.94], [0.54, 9.97, 0.12], [6.57, 7.12, 7.85], [1.03, 2.1, 1.75], [8.31, 8.81, 10.52], [3.51, 7.59, 5.34], [9.76, 5.67, 4.19], [10.41, 3.2, 5.82], [9.46, 2.09, 8.3], [5.02, 5.73, 6.3], [7.31, 1.71, 2.14], [4.11, 1.64, 6.56], [10.02, 9.03, 3.61], [1.15, 2.73, 7.84], [4.63, 1.92, 0.55], [3.02, 3.76, 2.01], [9.85, 2.11, 0.07], [3.03, 0.87, 3.69], [1.57, 8.68, 2.28], [9.51, 6.96, 6.67], [3.53, 4.02, 8.13], [3.58, 0.15, 9.38], [8.9, 4.9, 11.07], [1.23, 8.23, 7.41], [10.44, 9.3, 5.99], [6.93, 9.28, 1.92], [1.38, 10.06, 4.7], [3.9, 9.3, 3.27], [9.79, 7.73, 1.24], [8.93, 6.7, 9.25], [7.53, 5.47, 5.89], [6.76, 6.78, 0.12], [0.29, 7.52, 10.11], [0.95, 10.64, 8.67], [2.9, 10.5, 6.78], [2.53, 5.94, 10.05], [11.04, 4.18, 9.63], [2.61, 8.92, 10.14], [6.24, 0.89, 8.14], [3.09, 6.04, 3.05], [1.08, 4.07, 3.82]], "Ta": [[8.61, 6.84, 11.1], [1.92, 7.52, 9.21], [6.45, 2.14, 0.49], [4.43, 0.1, 7.82], [7.56, 1.38, 4.15], [10.44, 3.89, 4.12], [2.69, 5.37, 0.91], [10.04, 7.64, 4.98], [2.42, 10.38, 2.89], [10.68, 10.62, 4.41], [4.41, 4.02, 6.5], [2.07, 6.65, 6.26], [1.09, 10.13, 6.95], [8.14, 6.09, 7.63], [9.37, 3.45, 9.97], [1.73, 4.12, 8.93], [10.4, 1.44, 1.81], [7.45, 2.27, 7.78], [2.63, 2.0, 0.76], [6.8, 8.79, 3.79], [7.85, 10.14, 0.57], [7.63, 5.23, 4.04], [6.01, 5.76, 1.6], [0.43, 8.27, 0.82], [5.05, 7.73, 6.87]]}}, "density": {"method": "The volume that VASP's r²SCAN+rVV10 gave after the learned potential's quench.", "known_error": "It was 4% from the measured density (root mean square) in 45 oxide glasses and dense films.", "g_per_cm3": 6.97}, "thermal_conductivity": {"method": "Calculated by the harmonic theory of Allen and Feldman, in r²SCAN+rVV10 without spin, by our plane-wave PAW DFT code. That relaxed the cell's atoms again at its volume, to 0.003 eV/Å, and found its force constants by perturbation theory, at 500 eV and Γ. They were interpolated to 4×4×4 wavevectors, with the long-ranged forces of the Born charges. A mode's diffusivity sums its couplings to the others by the heat flux, and we gave that sum's delta function a Gaussian's standard deviation of 1.2 meV, which is four spacings of the lower half of the modes. The modes have Bose–Einstein statistics, and the structure is frozen at every temperature. Anharmonicity, the long free paths of sound waves, any electrons' heat and a film's interfaces are left out.", "known_error": "It usually reads low, and it failed its check on films. For about 55 bulk oxide glasses at room temperature, it gave a median 0.8 of the measured value, and 0.65 to 1.1 for eight in ten. About a quarter of those were measured as diffusivities, which we multiplied by our own heat capacities. For 19 oxide and nitride films the median was 0.8 too, but that range was 0.5 to 1.6, and it predicted the changes between one laboratory's films no better than assuming none. In–Zn and In–Ga–Zn oxides read 0.45 to 0.75, and no oxide of Hf or Zr could be checked. Other temperatures are nearly unchecked, and the cold values can be much lower still, as Si₃N₄'s was at 100 K.", "cautions": ["Some of these results are doubtful; see the notes after them."], "at_300_k_w_per_m_k": 0.69, "along_x_y_and_z_at_300_k_w_per_m_k": [0.651, 0.721, 0.7], "by_temperature_w_per_m_k": {"100 K": 0.354, "150 K": 0.479, "200 K": 0.57, "250 K": 0.639, "300 K": 0.69, "400 K": 0.761, "500 K": 0.803, "600 K": 0.829}, "notes_on_the_results": {"cautions": ["In this cell, some interpolated modes away from Γ are imaginary, and are left out."]}}, "dielectric_response": {"method": "Perturbation theory in r²SCAN+rVV10 by our DFT code, on a shifted 2×2×2 mesh, with the ions' part from the harmonic modes at Γ. One soft mode can dominate that part in a cell.", "known_error": "These weren't themselves checked against measurements. In 356 oxide cells both constants were a median 2% above those of a method in VASP, whose static constant erred by about 25% against measured oxides. That one was 1.6 to 1.8 times too high for five of nine films with much La or Zr, and only 0.4 to 0.6 of the four highest measured constants, those of Nb₂O₅, SrTa₂O₆, LaLuO₃ and a bismuth borate.", "electronic_dielectric_constant": 4.03, "static_dielectric_constant": 18.1, "mean_born_charges_e": {"Al": 3.34, "O": -2.4, "Ta": 6.04}}, "run_times": ["r²SCAN+rVV10 relaxation, perturbation theory with a field and Allen–Feldman sums in our DFT code (100 atoms): 531 s on 16 vCPUs (AMD EPYC)."]}